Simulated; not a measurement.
{"pair": "Na–Co", "atomic_numbers": [11, 27], "series": ["Short-range repulsion between Na and another atom", "Short-range repulsion between Co and another atom"], "about": "The energy of two neutral atoms as they're pushed together, over that of the separate atoms in the same method. It sets how an ion scatters and slows in plasma etching, sputtering and implantation. Each value is that of the lowest electronic state found with the nuclei at rest. A real collision can be too fast to stay in that state, and can eject electrons, and in a solid the neighbours change the last few eV.", "method": "All-electron calculations in PySCF, spin-unrestricted, with scalar relativity (spin-free X2C), Gaussian nuclei, density fitting and no spin–orbit coupling. The basis is Dyall's uncontracted all-electron triple-zeta one, to which we added even-tempered diffuse functions, and d and f functions in its gaps. It has no counterpoise correction. Of the functionals, r²SCAN is the main one, and only ωB97M-V has a term for dispersion.", "search": "At each distance r²SCAN searched the spins and the numbers of filled σ, π, δ and φ orbitals, in the like double-zeta basis, with real orbitals and the symmetry C2v. It moved one electron at a time, tried the neighbouring distances' configurations and orbitals, and tried opposite spins on the two atoms. The other methods ranked up to twelve of its configurations within 2 eV of its lowest, in that basis. Its own lowest few and each of theirs were then run in the triple-zeta basis, where each method gives its lowest. They all start from r²SCAN's orbitals, so they can miss a state that it puts higher or lacks, as where Hartree–Fock would part the two spins further, or slide into another of the same symmetry. No solution's stability was tested, so one may be a saddle point, and too high. For each free atom, up to eight within 2 eV were run in every method. A d-block atom was also run from every high-spin filling of its s and d orbitals, and of their hybrids. Under about 100 eV, Hartree–Fock then made a like search of its own for the pair, and gives the lower of its two results. MP2 and CCSD(T) weren't run on that search's states.", "correlated_methods": "CCSD(T) is unrestricted MP2 in the triple-zeta basis, plus the difference between CCSD(T) and MP2 in the double-zeta one, without its highest empty orbitals. For the pair it's the lowest over the configurations that are lowest in r²SCAN, ωB97M-V or MP2. A run with an amplitude over 0.6 has broken down, and isn't counted, for the pair or for an atom. CCSD(T) also needs the same Hartree–Fock determinant in both bases. So under 100 eV it isn't given where a jump in the difference between their MP2 correlation energies suggests otherwise, as at about 0.2% of points. MP2 and CCSD(T) correlate the outer 36 of the 38 electrons, and are given only at distances where a gap still lies between those and the rest. In MP2 tests of four heavy pairs that freeze shallow shells, that raised the repulsion by up to 4% at 20 to 110 eV, and by up to 16% at a few eV.", "formulas": "ZBL, Kr–C and Molière aren't calculations of this pair. They're the general screened Coulomb formulas that simulators of sputtering and implantation use, with the last two on Firsov's screening length, as in SDTrimSP's manual (Mutzke et al., report IPP 2019-02).", "numerical_checks": "A sample of 89 pairs was searched again, about twice as widely. Atoms with open d shells are the hardest to search, and there is one such atom in 39 of those pairs, and two in 14. Of the sample's 1845 distances, the second search was over 0.05 eV lower at 5 (at worst by 0.08 eV, for Mg–La at 2.2 Å, or 4% of its energy of 2.11 eV), and the first at 4 (at worst by 0.12 eV, for Br–Zr at 2 Å, or 7.1% of its energy of -1.67 eV). At 24 test geometries of 12 pairs, a much finer grid, exact integrals on the same density, and dropping fewer nearly dependent functions each moved r²SCAN's repulsion by at most 0.004 eV, and at most 0.7%.", "lab_check": "This sort of pair hasn't been checked against measurements, which we have only for pairs of noble gases. Pairs of noble gases missed our check against 26 curves of 14 pairs, which were fitted to the scattering of fast beams between 1954 and 1974, and mostly come from one review (Leonas, Sov. Phys. Usp. 15, 266 (1973)). At the middles of those curves, from 0.4 to 78 eV, r²SCAN's closest approach is off by a mean 5.4% (the mark was 5%, the signed mean is +3.7% and the worst 13%), CCSD(T)'s by 5.4% and the ZBL formula's by 9.7%. In its changes between pairs, of a mean 0.61 Å, r²SCAN is off by 21% (the mark was a third), with the right sign in 219 of the 222 over 0.1 Å.", "doubts": ["CCSD(T) puts the free Co atom's configuration that is lowest in r²SCAN 0.6 eV over another. So the two methods' curves end in unlike atoms, and r²SCAN's last few eV are less sure, as are the formulas' errors against them.", "Some of these results are doubtful; see the notes after them."], "free_atoms_in_r²SCAN": {"Na": {"spin": 1, "highest_filled_level_eV": -3.11}, "Co": {"spin": 3, "highest_filled_level_eV": -4.22}}, "energies_eV": [{"distance_Å": 0.15, "r²SCAN": 10116.4, "LDA": 10104.3, "PBE0": 10114.9, "ωB97M-V": 10118.2, "Hartree–Fock": 10121.2, "MP2": 10116.9, "CCSD(T)": 10116.7, "ZBL": 10096.4, "Kr–C": 10269.2, "Molière": 9847.3}, {"distance_Å": 0.2, "r²SCAN": 5753.6, "LDA": 5743.2, "PBE0": 5752.0, "ωB97M-V": 5754.7, "Hartree–Fock": 5755.7, "MP2": 5752.6, "CCSD(T)": 5752.3, "ZBL": 5829.6, "Kr–C": 5987.6, "Molière": 5777.6}, {"distance_Å": 0.25, "r²SCAN": 3626.5, "LDA": 3616.8, "PBE0": 3624.8, "ωB97M-V": 3627.5, "Hartree–Fock": 3628.3, "MP2": 3625.6, "CCSD(T)": 3625.2, "ZBL": 3654.1, "Kr–C": 3806.1, "Molière": 3723.5}, {"distance_Å": 0.3, "r²SCAN": 2449.9, "LDA": 2441.2, "PBE0": 2449.1, "ωB97M-V": 2451.3, "Hartree–Fock": 2454.2, "MP2": 2451.2, "CCSD(T)": 2450.4, "ZBL": 2420.1, "Kr–C": 2558.5, "Molière": 2558.4}, {"distance_Å": 0.35, "r²SCAN": 1649.4, "LDA": 1642.1, "PBE0": 1648.2, "ωB97M-V": 1650.0, "Hartree–Fock": 1652.4, "MP2": 1649.1, "CCSD(T)": 1649.1, "ZBL": 1669.3, "Kr–C": 1788.7, "Molière": 1840.0}, {"distance_Å": 0.4, "r²SCAN": 1133.0, "LDA": 1126.8, "PBE0": 1132.1, "ωB97M-V": 1133.5, "Hartree–Fock": 1135.6, "MP2": 1132.4, "CCSD(T)": 1132.5, "ZBL": 1188.5, "Kr–C": 1287.9, "Molière": 1368.4}, {"distance_Å": 0.45, "r²SCAN": 799.9, "LDA": 794.4, "PBE0": 799.3, "ωB97M-V": 800.4, "Hartree–Fock": 803.1, "MP2": 799.5, "CCSD(T)": 799.7, "ZBL": 868.1, "Kr–C": 949.2, "Molière": 1043.3}, {"distance_Å": 0.5, "r²SCAN": 580.4, "LDA": 575.2, "PBE0": 580.0, "ωB97M-V": 580.9, "Hartree–Fock": 584.8, "MP2": 580.2, "CCSD(T)": 580.7, "ZBL": 647.7, "Kr–C": 713.0, "Molière": 810.5}, {"distance_Å": 0.6, "r²SCAN": 328.4, "LDA": 323.5, "PBE0": 328.3, "ωB97M-V": 329.0, "Hartree–Fock": 334.9, "MP2": 327.4, "CCSD(T)": 329.1, "ZBL": 379.1, "Kr–C": 421.3, "Molière": 509.2}, {"distance_Å": 0.7, "r²SCAN": 200.1, "LDA": 195.7, "PBE0": 200.2, "ωB97M-V": 200.7, "Hartree–Fock": 207.5, "MP2": 198.6, "CCSD(T)": 200.9, "ZBL": 233.7, "Kr–C": 261.3, "Molière": 331.9}, {"distance_Å": 0.8, "r²SCAN": 125.7, "LDA": 121.8, "PBE0": 126.0, "ωB97M-V": 126.4, "Hartree–Fock": 133.4, "MP2": 124.9, "CCSD(T)": 126.7, "ZBL": 149.6, "Kr–C": 168.3, "Molière": 221.7}, {"distance_Å": 0.9, "r²SCAN": 78.23, "LDA": 74.75, "PBE0": 78.58, "ωB97M-V": 78.88, "Hartree–Fock": 85.2, "MP2": 77.93, "CCSD(T)": 79.03, "ZBL": 98.71, "Kr–C": 111.6, "Molière": 150.6}, {"distance_Å": 1.0, "r²SCAN": 48.17, "LDA": 45.14, "PBE0": 48.5, "ωB97M-V": 48.72, "Hartree–Fock": 54.21, "MP2": 48.0, "CCSD(T)": 48.68, "ZBL": 66.67, "Kr–C": 75.82, "Molière": 103.7}, {"distance_Å": 1.1, "r²SCAN": 29.79, "LDA": 27.12, "PBE0": 30.12, "ωB97M-V": 30.27, "Hartree–Fock": 35.24, "MP2": 29.72, "CCSD(T)": 30.13, "ZBL": 45.92, "Kr–C": 52.47, "Molière": 72.2}, {"distance_Å": 1.2, "r²SCAN": 18.84, "LDA": 16.42, "PBE0": 19.2, "ωB97M-V": 19.27, "Hartree–Fock": 23.08, "MP2": 18.91, "CCSD(T)": 19.08, "ZBL": 32.17, "Kr–C": 36.85, "Molière": 50.67}, {"distance_Å": 1.3, "r²SCAN": 11.88, "LDA": 10.17, "PBE0": 12.33, "ωB97M-V": 12.51, "Hartree–Fock": 15.59, "MP2": 12.33, "CCSD(T)": 12.43, "ZBL": 22.88, "Kr–C": 26.19, "Molière": 35.81}, {"distance_Å": 1.4, "r²SCAN": 7.426, "LDA": 6.257, "PBE0": 7.88, "ωB97M-V": 8.016, "Hartree–Fock": 10.99, "MP2": 7.855, "CCSD(T)": 7.96, "ZBL": 16.5, "Kr–C": 18.79, "Molière": 25.46}, {"distance_Å": 1.5, "r²SCAN": 4.629, "LDA": 3.644, "PBE0": 5.073, "ωB97M-V": 5.176, "Hartree–Fock": 8.105, "MP2": 5.02, "CCSD(T)": 5.148, "ZBL": 12.04, "Kr–C": 13.59, "Molière": 18.2}, {"distance_Å": 1.6, "r²SCAN": 2.805, "LDA": 1.974, "PBE0": 3.236, "ωB97M-V": 3.316, "Hartree–Fock": 6.236, "MP2": 3.158, "CCSD(T)": 3.314, "ZBL": 8.894, "Kr–C": 9.895, "Molière": 13.06}, {"distance_Å": 1.8, "r²SCAN": 0.692, "LDA": 0.064, "PBE0": 1.095, "ωB97M-V": 1.153, "Hartree–Fock": 4.097, "MP2": 0.986, "CCSD(T)": 1.191, "ZBL": 5.007, "Kr–C": 5.326, "Molière": 6.807}, {"distance_Å": 2.0, "r²SCAN": -0.399, "LDA": -0.944, "PBE0": -0.017, "ωB97M-V": 0.033, "Hartree–Fock": 2.679, "MP2": -0.132, "CCSD(T)": 0.096, "ZBL": 2.925, "Kr–C": 2.912, "Molière": 3.592}, {"distance_Å": 2.2, "r²SCAN": -0.964, "LDA": -1.458, "PBE0": -0.602, "ωB97M-V": -0.553, "Hartree–Fock": 1.637, "MP2": -0.701, "CCSD(T)": -0.473, "ZBL": 1.764, "Kr–C": 1.611, "Molière": 1.914}], "closest_approach": {"about": "The turning point of a head-on collision with that energy in the centre-of-mass frame, by interpolating each method's energies.", "values": [{"energy_eV": 1, "distance_Å": {"r²SCAN": 1.761, "LDA": 1.685, "PBE0": 1.813, "ωB97M-V": 1.821, "MP2": 1.798, "CCSD(T)": 1.827, "ZBL": 2.438, "Kr–C": 2.363, "Molière": 2.409}, "formulas'_errors_in_%_of_r²SCAN's_distance": {"ZBL": 38.4, "Kr–C": 34.2, "Molière": 36.8}, "of_the_methods_but_Hartree–Fock": {"spread_in_%_of_r²SCAN's_distance": 8.1, "against_ZBL": "all stop the atoms closer together"}}, {"energy_eV": 3, "distance_Å": {"r²SCAN": 1.587, "LDA": 1.534, "PBE0": 1.616, "ωB97M-V": 1.622, "Hartree–Fock": 1.949, "MP2": 1.61, "CCSD(T)": 1.622, "ZBL": 1.99, "Kr–C": 1.99, "Molière": 2.057}, "formulas'_errors_in_%_of_r²SCAN's_distance": {"ZBL": 25.4, "Kr–C": 25.4, "Molière": 29.6}, "of_the_methods_but_Hartree–Fock": {"spread_in_%_of_r²SCAN's_distance": 5.5, "against_ZBL": "all stop the atoms closer together"}}, {"energy_eV": 10, "distance_Å": {"r²SCAN": 1.337, "LDA": 1.304, "PBE0": 1.347, "ωB97M-V": 1.35, "Hartree–Fock": 1.43, "MP2": 1.347, "CCSD(T)": 1.349, "ZBL": 1.561, "Kr–C": 1.597, "Molière": 1.681}, "formulas'_errors_in_%_of_r²SCAN's_distance": {"ZBL": 16.8, "Kr–C": 19.4, "Molière": 25.8}, "of_the_methods_but_Hartree–Fock": {"spread_in_%_of_r²SCAN's_distance": 3.5, "against_ZBL": "all stop the atoms closer together"}}, {"energy_eV": 30, "distance_Å": {"r²SCAN": 1.099, "LDA": 1.08, "PBE0": 1.101, "ωB97M-V": 1.102, "Hartree–Fock": 1.138, "MP2": 1.098, "CCSD(T)": 1.101, "ZBL": 1.22, "Kr–C": 1.26, "Molière": 1.352}, "formulas'_errors_in_%_of_r²SCAN's_distance": {"ZBL": 11.1, "Kr–C": 14.7, "Molière": 23.0}, "of_the_methods_but_Hartree–Fock": {"spread_in_%_of_r²SCAN's_distance": 2.0, "against_ZBL": "all stop the atoms closer together"}}, {"energy_eV": 100, "distance_Å": {"r²SCAN": 0.849, "LDA": 0.841, "PBE0": 0.849, "ωB97M-V": 0.85, "Hartree–Fock": 0.864, "MP2": 0.847, "CCSD(T)": 0.85, "ZBL": 0.897, "Kr–C": 0.928, "Molière": 1.01}, "formulas'_errors_in_%_of_r²SCAN's_distance": {"ZBL": 5.7, "Kr–C": 9.4, "Molière": 19.0}, "of_the_methods_but_Hartree–Fock": {"spread_in_%_of_r²SCAN's_distance": 1.1, "against_ZBL": "all stop the atoms closer together"}}, {"energy_eV": 300, "distance_Å": {"r²SCAN": 0.617, "LDA": 0.614, "PBE0": 0.617, "ωB97M-V": 0.618, "Hartree–Fock": 0.622, "MP2": 0.617, "CCSD(T)": 0.618, "ZBL": 0.647, "Kr–C": 0.67, "Molière": 0.725}, "formulas'_errors_in_%_of_r²SCAN's_distance": {"ZBL": 4.8, "Kr–C": 8.6, "Molière": 17.4}, "of_the_methods_but_Hartree–Fock": {"spread_in_%_of_r²SCAN's_distance": 0.6, "against_ZBL": "all stop the atoms closer together"}}, {"energy_eV": 1000, "distance_Å": {"r²SCAN": 0.4175, "LDA": 0.4167, "PBE0": 0.4174, "ωB97M-V": 0.4176, "Hartree–Fock": 0.4179, "MP2": 0.4174, "CCSD(T)": 0.4174, "ZBL": 0.427, "Kr–C": 0.4412, "Molière": 0.4582}, "formulas'_errors_in_%_of_r²SCAN's_distance": {"ZBL": 2.3, "Kr–C": 5.7, "Molière": 9.7}, "of_the_methods_but_Hartree–Fock": {"spread_in_%_of_r²SCAN's_distance": 0.2, "against_ZBL": "all stop the atoms closer together"}}, {"energy_eV": 3000, "distance_Å": {"r²SCAN": 0.2737, "LDA": 0.2733, "PBE0": 0.2737, "ωB97M-V": 0.2738, "Hartree–Fock": 0.2739, "MP2": 0.2737, "CCSD(T)": 0.2737, "ZBL": 0.2732, "Kr–C": 0.2793, "Molière": 0.2779}, "formulas'_errors_in_%_of_r²SCAN's_distance": {"ZBL": -0.2, "Kr–C": 2.0, "Molière": 1.5}, "of_the_methods_but_Hartree–Fock": {"spread_in_%_of_r²SCAN's_distance": 0.2, "against_ZBL": "all stop the atoms farther apart"}}]}, "momentum_transfer_cross_section": {"about": "The classical scattering integral of 1 − cos θ over the impact area, at that energy in the centre-of-mass frame, by our own quadrature. A calculated curve counts only where it's positive, so the pair's attraction is left out. The nuclear stopping is the energy that the moving atom loses to one at rest, integrated over the impact area, and so is that area times half its loss in a head-on collision. It's for the elements' mean masses, and leaves out electronic stopping.", "values": [{"energy_eV": 100, "area_Å²": {"r²SCAN": 2.68, "LDA": 2.62, "PBE0": 2.68, "ωB97M-V": 2.69, "MP2": 2.67, "CCSD(T)": 2.69, "ZBL": 3.08, "Kr–C": 3.3, "Molière": 3.88}, "formulas'_errors_in_%_of_r²SCAN's_area": {"ZBL": 14.7, "Kr–C": 23.0, "Molière": 44.7}, "nuclear_stopping": {"Na on Co": {"energy_in_the_laboratory_eV": 139, "eV_Å²": {"r²SCAN": 150.0, "ZBL": 173.0}}, "Co on Na": {"energy_in_the_laboratory_eV": 356, "eV_Å²": {"r²SCAN": 386.0, "ZBL": 442.0}}}}, {"energy_eV": 300, "area_Å²": {"r²SCAN": 1.52, "LDA": 1.5, "PBE0": 1.52, "ωB97M-V": 1.52, "MP2": 1.52, "CCSD(T)": 1.53, "ZBL": 1.67, "Kr–C": 1.79, "Molière": 2.12}, "formulas'_errors_in_%_of_r²SCAN's_area": {"ZBL": 9.4, "Kr–C": 17.4, "Molière": 39.0}, "nuclear_stopping": {"Na on Co": {"energy_in_the_laboratory_eV": 417, "eV_Å²": {"r²SCAN": 256.0, "ZBL": 281.0}}, "Co on Na": {"energy_in_the_laboratory_eV": 1069, "eV_Å²": {"r²SCAN": 657.0, "ZBL": 719.0}}}}, {"energy_eV": 1000, "area_Å²": {"r²SCAN": 0.714, "LDA": 0.71, "PBE0": 0.713, "ωB97M-V": 0.714, "MP2": 0.713, "CCSD(T)": 0.714, "ZBL": 0.764, "Kr–C": 0.819, "Molière": 0.922}, "formulas'_errors_in_%_of_r²SCAN's_area": {"ZBL": 7.1, "Kr–C": 14.8, "Molière": 29.2}, "nuclear_stopping": {"Na on Co": {"energy_in_the_laboratory_eV": 1390, "eV_Å²": {"r²SCAN": 401.0, "ZBL": 429.0}}, "Co on Na": {"energy_in_the_laboratory_eV": 3563, "eV_Å²": {"r²SCAN": 1030.0, "ZBL": 1100.0}}}}, {"energy_eV": 3000, "area_Å²": {"r²SCAN": 0.331, "LDA": 0.33, "PBE0": 0.331, "ωB97M-V": 0.331, "MP2": 0.331, "CCSD(T)": 0.331, "ZBL": 0.334, "Kr–C": 0.354, "Molière": 0.366}, "formulas'_errors_in_%_of_r²SCAN's_area": {"ZBL": 1.0, "Kr–C": 6.9, "Molière": 10.7}, "nuclear_stopping": {"Na on Co": {"energy_in_the_laboratory_eV": 4170, "eV_Å²": {"r²SCAN": 557.0, "ZBL": 563.0}}, "Co on Na": {"energy_in_the_laboratory_eV": 10690, "eV_Å²": {"r²SCAN": 1430.0, "ZBL": 1440.0}}}}]}, "electronic_states": {"about": "In r²SCAN. The screening is the energy as a share of the bare nuclei's repulsion. The spin is the excess of electrons with one spin over those with the other, or 2S. Where S² is well over S(S + 1), the determinant mixes several spin states, and its spin needn't be the true ground state's. Other methods' spins are given where their lowest configuration's differs. A dipole is positive if the second atom's end is. The next configuration's energy is over the lowest's, and is given only where one that was run lies within 1 eV. It has to differ in its numbers of σ, π, δ or φ electrons, or of doubly filled orbitals.", "values": [{"distance_Å": 0.15, "screening": 0.355, "electrons": "18 σ, 16 π, 4 δ", "spin": 0, "S²": 0.0, "highest_filled_level_eV": -7.8, "dipole_D": -1.61, "starts_tried": 4}, {"distance_Å": 0.2, "screening": 0.269, "electrons": "18 σ, 16 π, 4 δ", "spin": 0, "S²": 0.0, "highest_filled_level_eV": -6.83, "dipole_D": -1.11, "starts_tried": 5}, {"distance_Å": 0.25, "screening": 0.212, "electrons": "18 σ, 16 π, 4 δ", "spin": 0, "S²": 0.0, "highest_filled_level_eV": -6.13, "dipole_D": -0.78, "starts_tried": 5}, {"distance_Å": 0.3, "screening": 0.172, "electrons": "18 σ, 16 π, 4 δ", "spin": 0, "S²": 0.53, "highest_filled_level_eV": -5.95, "dipole_D": 1.13, "spin_in_other_methods": {"Hartree–Fock": 2}, "next_configuration_eV": 0.73, "starts_tried": 8}, {"distance_Å": 0.35, "screening": 0.135, "electrons": "18 σ, 16 π, 4 δ", "spin": 0, "S²": 0.0, "highest_filled_level_eV": -6.75, "dipole_D": 2.78, "starts_tried": 7}, {"distance_Å": 0.4, "screening": 0.106, "electrons": "18 σ, 16 π, 4 δ", "spin": 0, "S²": 0.0, "highest_filled_level_eV": -7.16, "dipole_D": 2.0, "starts_tried": 5}, {"distance_Å": 0.45, "screening": 0.0842, "electrons": "18 σ, 16 π, 4 δ", "spin": 0, "S²": 0.0, "highest_filled_level_eV": -7.46, "dipole_D": 1.2, "starts_tried": 5}, {"distance_Å": 0.5, "screening": 0.0679, "electrons": "18 σ, 16 π, 4 δ", "spin": 0, "S²": 0.0, "highest_filled_level_eV": -7.61, "dipole_D": 0.45, "starts_tried": 5}, {"distance_Å": 0.6, "screening": 0.0461, "electrons": "18 σ, 16 π, 4 δ", "spin": 0, "S²": 0.0, "highest_filled_level_eV": -6.65, "dipole_D": -0.76, "starts_tried": 5}, {"distance_Å": 0.7, "screening": 0.0327, "electrons": "18 σ, 16 π, 4 δ", "spin": 0, "S²": 0.0, "highest_filled_level_eV": -6.07, "dipole_D": -1.64, "starts_tried": 5}, {"distance_Å": 0.8, "screening": 0.0235, "electrons": "18 σ, 16 π, 4 δ", "spin": 0, "S²": 0.0, "highest_filled_level_eV": -5.24, "dipole_D": -2.39, "starts_tried": 6}, {"distance_Å": 0.9, "screening": 0.0165, "electrons": "18 σ, 16 π, 4 δ", "spin": 0, "S²": 0.0, "highest_filled_level_eV": -4.18, "dipole_D": -2.85, "starts_tried": 14}, {"distance_Å": 1.0, "screening": 0.0113, "electrons": "18 σ, 16 π, 4 δ", "spin": 0, "S²": 0.0, "highest_filled_level_eV": -3.57, "dipole_D": -3.03, "starts_tried": 14}, {"distance_Å": 1.1, "screening": 0.00766, "electrons": "18 σ, 16 π, 4 δ", "spin": 0, "S²": 0.0, "highest_filled_level_eV": -2.91, "dipole_D": -2.94, "starts_tried": 15}, {"distance_Å": 1.2, "screening": 0.00529, "electrons": "18 σ, 16 π, 4 δ", "spin": 0, "S²": 0.0, "highest_filled_level_eV": -2.58, "dipole_D": -2.77, "spin_in_other_methods": {"Hartree–Fock": 2}, "next_configuration_eV": 0.28, "starts_tried": 17}, {"distance_Å": 1.3, "screening": 0.00361, "electrons": "19 σ, 16 π, 3 δ", "spin": 2, "S²": 2.03, "highest_filled_level_eV": -3.51, "dipole_D": -3.54, "spin_in_other_methods": {"LDA": 0}, "next_configuration_eV": 0.52, "starts_tried": 16}, {"distance_Å": 1.4, "screening": 0.00243, "electrons": "19 σ, 16 π, 3 δ", "spin": 2, "S²": 2.04, "highest_filled_level_eV": -3.91, "dipole_D": -3.55, "next_configuration_eV": 0.91, "starts_tried": 16}, {"distance_Å": 1.5, "screening": 0.00162, "electrons": "19 σ, 16 π, 3 δ", "spin": 2, "S²": 2.05, "highest_filled_level_eV": -4.09, "dipole_D": -3.5, "next_configuration_eV": 0.82, "starts_tried": 15}, {"distance_Å": 1.6, "screening": 0.00105, "electrons": "19 σ, 16 π, 3 δ", "spin": 2, "S²": 2.05, "highest_filled_level_eV": -3.94, "dipole_D": -3.49, "next_configuration_eV": 0.65, "starts_tried": 18}, {"distance_Å": 1.8, "screening": 0.000291, "electrons": "19 σ, 16 π, 3 δ", "spin": 2, "S²": 2.04, "highest_filled_level_eV": -3.61, "dipole_D": -3.63, "next_configuration_eV": 0.37, "starts_tried": 23}, {"distance_Å": 2.0, "screening": -0.000187, "electrons": "19 σ, 16 π, 3 δ", "spin": 2, "S²": 2.05, "highest_filled_level_eV": -3.27, "dipole_D": -3.87, "spin_in_other_methods": {"Hartree–Fock": 4}, "next_configuration_eV": 0.21, "starts_tried": 23}, {"distance_Å": 2.2, "screening": -0.000496, "electrons": "19 σ, 16 π, 3 δ", "spin": 2, "S²": 2.05, "highest_filled_level_eV": -3.0, "dipole_D": -4.15, "spin_in_other_methods": {"Hartree–Fock": 4}, "next_configuration_eV": 0.12, "starts_tried": 27}]}, "convergence_with_the_basis": [{"distance_Å": 0.3, "r²SCAN_eV": {"double_zeta": 2487.8, "triple_zeta": 2449.9, "quadruple_zeta": 2447.7}, "triple_over_quadruple_in_%": 0.1}, {"distance_Å": 0.6, "r²SCAN_eV": {"double_zeta": 333.9, "triple_zeta": 328.4, "quadruple_zeta": 327.9}, "triple_over_quadruple_in_%": 0.2}, {"distance_Å": 1.1, "r²SCAN_eV": {"double_zeta": 30.05, "triple_zeta": 29.79, "quadruple_zeta": 29.79}, "triple_over_quadruple_in_%": 0.0}, {"distance_Å": 1.6, "r²SCAN_eV": {"double_zeta": 2.847, "triple_zeta": 2.805, "quadruple_zeta": 2.81}, "triple_over_quadruple_in_%": -0.2}], "against_VASP": {"about": "How close VASP's PAW files can come. These are other runs than those above: r²SCAN without spin and with Fermi smearing of 0.3 eV, for the pair and its atoms, so that both codes treat spin and occupations alike. The values are free energies. VASP had its PBE-made files, a cubic box of 11 Å and the stated cutoff. Its error is against PySCF with all electrons, and includes those of its frozen cores, its overlapping spheres, its cutoff and its box, and that of PySCF's basis. The box's reached 3.5% in tests with Cs, at 3 eV. VASP's error is given as a percentage only where the all-electron repulsion is over 3 eV. A null is a run that didn't converge or finish, as VASP's may not where its spheres overlap far.", "values": [{"distance_Å": 0.7, "all_electrons_eV": 198.6, "VASP_eV": {"Na and Co at 400 eV": -24.26, "Na_pv and Co_pv at 400 eV": 186.5, "Na_sv_GW and Co_sv_GW at 900 eV": 345.5}, "error_in_%": {"Na and Co at 400 eV": -112.2, "Na_pv and Co_pv at 400 eV": -6.1, "Na_sv_GW and Co_sv_GW at 900 eV": 74.0}}, {"distance_Å": 0.8, "all_electrons_eV": 124.2, "VASP_eV": {"Na and Co at 400 eV": -20.51, "Na_pv and Co_pv at 400 eV": 92.04, "Na_sv_GW and Co_sv_GW at 900 eV": 188.3}, "error_in_%": {"Na and Co at 400 eV": -116.5, "Na_pv and Co_pv at 400 eV": -25.9, "Na_sv_GW and Co_sv_GW at 900 eV": 51.6}}, {"distance_Å": 0.9, "all_electrons_eV": 76.72, "VASP_eV": {"Na and Co at 400 eV": -14.48, "Na_pv and Co_pv at 400 eV": 44.28, "Na_sv_GW and Co_sv_GW at 900 eV": 102.2}, "error_in_%": {"Na and Co at 400 eV": -118.9, "Na_pv and Co_pv at 400 eV": -42.3, "Na_sv_GW and Co_sv_GW at 900 eV": 33.2}}, {"distance_Å": 1.0, "all_electrons_eV": 46.63, "VASP_eV": {"Na and Co at 400 eV": -8.191, "Na_pv and Co_pv at 400 eV": 22.5, "Na_sv_GW and Co_sv_GW at 900 eV": 56.33}, "error_in_%": {"Na and Co at 400 eV": -117.6, "Na_pv and Co_pv at 400 eV": -51.7, "Na_sv_GW and Co_sv_GW at 900 eV": 20.8}}, {"distance_Å": 1.1, "all_electrons_eV": 28.2, "VASP_eV": {"Na and Co at 400 eV": -2.987, "Na_pv and Co_pv at 400 eV": 13.51, "Na_sv_GW and Co_sv_GW at 900 eV": 32.09}, "error_in_%": {"Na and Co at 400 eV": -110.6, "Na_pv and Co_pv at 400 eV": -52.1, "Na_sv_GW and Co_sv_GW at 900 eV": 13.8}}, {"distance_Å": 1.2, "all_electrons_eV": 17.18, "VASP_eV": {"Na and Co at 400 eV": 0.424, "Na_pv and Co_pv at 400 eV": 9.875, "Na_sv_GW and Co_sv_GW at 900 eV": 18.98}, "error_in_%": {"Na and Co at 400 eV": -97.5, "Na_pv and Co_pv at 400 eV": -42.5, "Na_sv_GW and Co_sv_GW at 900 eV": 10.5}}, {"distance_Å": 1.3, "all_electrons_eV": 10.63, "VASP_eV": {"Na and Co at 400 eV": 2.101, "Na_pv and Co_pv at 400 eV": 7.897, "Na_sv_GW and Co_sv_GW at 900 eV": 11.64}, "error_in_%": {"Na and Co at 400 eV": -80.2, "Na_pv and Co_pv at 400 eV": -25.7, "Na_sv_GW and Co_sv_GW at 900 eV": 9.6}}, {"distance_Å": 1.4, "all_electrons_eV": 6.676, "VASP_eV": {"Na and Co at 400 eV": 2.536, "Na_pv and Co_pv at 400 eV": 6.159, "Na_sv_GW and Co_sv_GW at 900 eV": 7.368}, "error_in_%": {"Na and Co at 400 eV": -62.0, "Na_pv and Co_pv at 400 eV": -7.7, "Na_sv_GW and Co_sv_GW at 900 eV": 10.4}}, {"distance_Å": 1.5, "all_electrons_eV": 4.213, "VASP_eV": {"Na and Co at 400 eV": 2.264, "Na_pv and Co_pv at 400 eV": 4.464, "Na_sv_GW and Co_sv_GW at 900 eV": 4.706}, "error_in_%": {"Na and Co at 400 eV": -46.3, "Na_pv and Co_pv at 400 eV": 6.0, "Na_sv_GW and Co_sv_GW at 900 eV": 11.7}}, {"distance_Å": 1.6, "all_electrons_eV": 2.596, "VASP_eV": {"Na and Co at 400 eV": 1.684, "Na_pv and Co_pv at 400 eV": 2.906, "Na_sv_GW and Co_sv_GW at 900 eV": 2.925}}, {"distance_Å": 1.8, "all_electrons_eV": 0.626, "VASP_eV": {"Na and Co at 400 eV": 0.414, "Na_pv and Co_pv at 400 eV": 0.711, "Na_sv_GW and Co_sv_GW at 900 eV": 0.771}}, {"distance_Å": 2.0, "all_electrons_eV": -0.492, "VASP_eV": {"Na and Co at 400 eV": -0.543, "Na_pv and Co_pv at 400 eV": -0.462, "Na_sv_GW and Co_sv_GW at 900 eV": -0.415}}]}, "notes_on_the_results": {"doubts": ["At 0.3 Å a coupled-cluster amplitude is over 0.25, so one determinant describes the pair poorly, and MP2 and CCSD(T) are less sure there."]}, "run_times": ["a free atom's levels in PySCF, in r²SCAN and then Hartree–Fock, to choose its frozen core, 2 runs (1 atoms): 3 to 7 s each on 16 vCPUs (AMD EPYC).", "all-electron runs of a free atom in PySCF: a search of its configurations in r²SCAN, and then LDA, PBE0, ωB97M-V, Hartree–Fock, MP2 and CCSD(T), 2 runs (1 atoms): 11 to 145 s each on 16 vCPUs (AMD EPYC).", "all-electron runs of the pair at each distance in PySCF: a search of its configurations in r²SCAN, and then LDA, PBE0, ωB97M-V, Hartree–Fock, MP2 and CCSD(T) (2 atoms): 4,869 s on 16 vCPUs (Intel Xeon).", "a search of the pair's configurations, in all-electron Hartree–Fock in PySCF (2 atoms): 423 s on 16 vCPUs (AMD EPYC).", "all-electron runs of a free atom in PySCF, from each high-spin filling of its s and d orbitals: r²SCAN, LDA, PBE0, ωB97M-V, Hartree–Fock, MP2 and CCSD(T) (1 atoms): 175 s on 16 vCPUs (AMD EPYC).", "all-electron r²SCAN single points without spin in PySCF, of the pair and its atoms (2 atoms): 54 s on 16 vCPUs (AMD EPYC)."]}